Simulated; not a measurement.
{"formula": "ZnAl2O4", "space_group": "Fd-3m", "property": "the gap in a hybrid whose share of exact exchange follows the crystal's screening", "method": {"name": "a dielectric-dependent hybrid, starting from the crystal as relaxed in r²SCAN", "program": "dft", "run_in": "DD-r²SCANH with spin–orbit coupling", "in_general": "DD-r²SCANH is r²SCAN with a share 1/ε∞ of exact exchange at every range. Elements beyond Ni bring spin–orbit coupling, except beside some lanthanides. Zero-point motion, narrowing wide gaps by up to 1 eV, is omitted. Allowing for both, over 39 solids (Riemelmoser et al., 2026, Nat. Commun. 17, 8323) its mean error was 0.1 eV for gaps under 4.5 eV and 0.4 above. HSE06 rivals it only below 2 eV. The DFT code gives the permittivity and the levels, and our own scripts find the band edges among them.", "caveats": ["This hybrid has no fitted number, but its authors chose r²SCAN as its base by agreement with measured band gaps, and this crystal may have been among those compared."]}, "notes": ["The DFT code calculated the crystal as relaxed in r²SCAN, with no atom moved, in the dielectric-dependent hybrid DD-r²SCANH, which here is r²SCAN with 31.0% exact exchange at every range.", "That share is the inverse of the electronic permittivity, which by perturbation theory in r²SCAN is 3.22."], "values": {"band_gap_by_DD-r²SCANH_in_eV": 7.75, "excess_of_the_least_direct_gap_over_the_band_gap_by_DD-r²SCANH_in_eV": 0, "electronic_permittivity_by_r²SCAN": 3.22}, "structure": {"origin_choice": 2, "cell": {"a": 8.079}, "sites": [["Zn", "8a", 0.125, 0.125, 0.125], ["Al", "16d", 0.5, 0.5, 0.5], ["O", "32e", 0.2641, 0.2641, 0.2641]], "relaxed_in": "r²SCAN", "starting_structure": "a measured one from the Crystallography Open Database"}, "notes_on_the_results": {"notes": ["Band gap in DD-r²SCANH, with spin–orbit coupling: 7.75 eV, direct, at Γ. Without the coupling the band gap is 7.76 eV."]}, "run_times": {"this_calculation": ["r²SCAN DFPT permittivity and Born charges with their ground state (14 atoms, 4×4×4 k-mesh, 4×4×4 k-mesh for the field's response in a reduced basis): 84 s on 4 vCPUs (Intel Xeon).", "r²SCAN-based global hybrid single point (14 atoms, 4×4×4 k-mesh): 26 s on 16 vCPUs (AMD EPYC).", "r²SCAN+SOC single point with band energies (14 atoms, 4×4×4 k-mesh, with a search for the band edges over many further k-points): 20 s on 16 vCPUs (Intel Xeon).", "r²SCAN-based global hybrid+SOC single point (14 atoms, 4×4×4 k-mesh): 96 s on 16 vCPUs (AMD EPYC).", "Together these used 43 vCPU-minutes."]}}